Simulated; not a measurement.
{"formula": "Na2PaHfSe4", "space_group": "P2/m", "property": "relaxed structure and formation energy", "method": {"name": "r²SCAN", "program": "dft", "known_error": "On compounds of Pa to Cm in our tests, with or without rVV10, it missed over 50 measured formation enthalpies by 0.07 to 0.08 eV per atom and 147 volumes by 2.2% on average. Its competing phases and elements may have used any of our builds. Put on one zero, their energies agreed within 0.13 meV per atom in nine of ten, but about one magnetic run in fifty ended in another state."}, "notes": ["A learned potential took the relaxation's first steps, and DFT finished it. No distortion of lower symmetry was looked for, except any that an order of spins or orbitals brings, so the crystal may be unstable against one.", "The values with spin–orbit coupling rest on a further run, with no atom moved and the spins started along c. All the others leave it out. With Pa to Cm we haven't tested the coupling's effect on the formation energy against measurement, and it can differ much between functionals and between programs.", "The hull is built from a list of measured and predicted phases of these elements, in the same method. Most of those were relaxed by a learned potential and then loosely by DFT, which in a few left the potential's cell as it was.", "In our tests the cohesive energies of 22 transition metals missed by 0.4 eV per atom on average, and a compound carries its elements' errors in proportion.", "In our tests the cohesive energies of Th to Cm missed by up to 1 eV per atom.", "The states at the Fermi level are averaged over about 0.1 eV.", "A label such as Na1 counts that element's sites, in the structure's order.", "Our list of phases has no other structure of this formula, so none was compared.", "Few compounds of Pa have been made, so a missing competing phase is likelier than usual.", "A partly filled 5f shell has several states in r²SCAN, and a calculation can end in one that is up to 0.1 eV per atom above the lowest, with another gap and another ranking of the magnetic orders. In our tests, r²SCAN's volumes for metals with moments on uranium, plutonium or americium ran from 6% too small to 15% too large.", "Protactinium has no stable isotope, so this crystal is radioactive.", "DFT can miss strong correlation in the 5f bands of protactinium, so the real states at the Fermi level may be quite different.", "r²SCAN can give a metal moments that are too large, or that the real one lacks, and can choose the wrong order."], "caution": "Some of these results are doubtful; see the notes after them.", "values": {"formation_energy_eV_per_atom": -1.47, "energy_above_hull_meV_per_atom": 70, "cohesive_energy_eV_per_atom": 4.6, "band_gap_eV": 0.0, "states_at_fermi_level_per_eV_per_atom": 0.4, "unenhanced_sommerfeld_coefficient_mJ_per_K2_per_mol_of_atoms": 0.94, "density_g_per_cm3": 6.68, "volume_Å3_per_atom": 23.98, "magnetic_order": "antiferromagnetic", "kind_of_order_is_decided_in_this_method": false, "net_moment_μB_per_formula_unit": 0.0, "formation_energy_with_spin_orbit_eV_per_atom": -1.467, "band_gap_with_spin_orbit_eV": 0.0, "states_at_fermi_level_with_spin_orbit_per_eV_per_atom": 0.43, "dimensions_of_bonding": 3, "is_polar": false, "nearest_neighbours_Å": {"Hf–Se": 2.75, "Pa–Se": 2.87, "Na–Se": 2.9}, "neighbours": {"Na1": "6 Se (2 at 3.02 and 4 at 3.05 Å) [NaSe₆ octahedron, angles 80 to 100°]", "Na2": "6 Se (4 at 2.90 and 2 at 2.92 Å) [NaSe₆ octahedron, angles 80 to 100°]", "Pa": "6 Se (2 at 2.87 and 4 at 2.89 Å) [PaSe₆ octahedron, angles 85 to 95°]", "Hf": "6 Se at 2.75 Å [HfSe₆ octahedron, angles 86 to 94°]", "Se1": "1 Hf at 2.75 Å, 2 Pa at 2.89 Å and 3 Na (2 at 2.90 and 1 at 3.02 Å)", "Se2": "2 Hf at 2.75 Å, 1 Pa at 2.87 Å and 3 Na (1 at 2.92 and 2 at 3.05 Å)"}, "shortest_distances_of_other_pairs_Å": {"Na–Na": 3.91, "Pa–Pa": 3.91, "Hf–Hf": 3.91, "Pa–Hf": 3.94}, "lowest_mixture_of_other_formulas": [{"formula": "Na2PaSe3", "space_group": "C2/m", "share_of_atoms": 0.75, "formation_energy_eV_per_atom": -1.61, "structure_is_from": "OQMD"}, {"formula": "HfSe", "space_group": "P-6m2", "share_of_atoms": 0.25, "formation_energy_eV_per_atom": -1.331, "structure_is_by_analogy": true}], "energy_above_that_mixture_meV_per_atom": 70}, "structure": {"cell": {"a": 6.852, "b": 3.91, "c": 7.494, "beta": 107.14}, "sites": [["Na", "1a", 0, 0, 0], ["Na", "1e", 0.5, 0.5, 0], ["Pa", "1f", 0, 0.5, 0.5], ["Hf", "1g", 0.5, 0, 0.5], ["Se", "2m", 0.2627, 0, 0.7395], ["Se", "2n", 0.2737, 0.5, 0.2741]], "relaxed_in": "r²SCAN", "before_relaxation": {"source": "a calculated one from the Alexandria database", "space_group": "P2/m", "cell": {"a": 6.798, "b": 3.906, "c": 7.607, "beta": 107.02}, "sites": [["Na", "1a", 0, 0, 0], ["Na", "1e", 0.5, 0.5, 0], ["Pa", "1f", 0, 0.5, 0.5], ["Hf", "1g", 0.5, 0, 0.5], ["Se", "2m", 0.2605, 0, 0.7368], ["Se", "2n", 0.2726, 0.5, 0.2749]]}}, "notes_on_the_results": {"notes": ["Through its 6 Se, Na1 shares edges with 6 Na, 4 Pa and 2 Hf, and corners with 6 Hf. Through its 6 Se, Na2 shares edges with 6 Na, 2 Pa and 4 Hf, and corners with 6 Pa. Through its 6 Se, Pa shares edges with 6 Na, 2 Pa and 4 Hf, and corners with 6 Na. Through its 6 Se, Hf shares edges with 6 Na, 4 Pa and 2 Hf, and corners with 6 Na.", "The formation energy is relative to bcc Na, tetragonal Pa, hcp Hf and trigonal Se.", "The moments on protactinium are the spins alone, without the orbital moment, which opposes the spin and is usually as large or larger. The real moments on protactinium, and their order, may be quite different, and in many such metals they vanish.", "The magnetic order is undecided, since the lowest states are too close to rank with confidence."]}, "run_times": {"relaxation_and_ground_state": ["The learned potential PET-MAD, first guess at the structure, which DFT may not use (8 atoms): 13 s on 4 vCPUs (Intel Xeon).", "r²SCAN single point, 2 runs (8 atoms): 11 s (240 k-points, light settings) and 15 s (50 k-points, spin-polarised) on 4 vCPUs (AMD EPYC).", "r²SCAN single point, 17 runs (spin-polarised): from 6 s (8 atoms, 240 k-points, light settings) to 70 s (16 atoms, 120 k-points, light settings) on 16 vCPUs, summing to 6.8 min.", "r²SCAN relaxation (8 atoms, 210 k-points, spin-polarised, 5 steps): 19 s on 16 vCPUs (Intel Xeon).", "r²SCAN single point (16 atoms, 120 k-points, spin-polarised, light settings): 40 s on 16 vCPUs (Intel Xeon).", "r²SCAN single point with band energies (16 atoms, 252 k-points, bands at 187 k-points, spin-polarised): 60 s on 16 vCPUs (Intel Xeon).", "r²SCAN single point with density of states (16 atoms, 70 k-points, 560-point k-mesh for the density of states, spin-polarised): 53 s on 16 vCPUs (Intel Xeon).", "r²SCAN+SOC single point with density of states (16 atoms, 70 k-points, 560-point k-mesh for the density of states): 5.0 min on 16 vCPUs (Intel Xeon).", "Together these used 3.9 vCPU-hours."]}}